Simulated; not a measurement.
{"formula": "TiP2O6F2", "space_group": "P-3m1", "property": "effective masses", "method": {"name": "r²SCAN+rVV10 without spin–orbit coupling or phonons, as the bare bands' conductivity masses, averaged over each edge's carriers at 300 K", "program": "The DFT code and BoltzTraP2 26.3.1", "known_error": "In our tests against HSE06 with spin–orbit coupling, r²SCAN's mean masses were 8% off for the electrons of 12 semiconductors and 13% off for the holes of nine, which were mostly too light."}, "notes": ["A carrier's mass is the harmonic mean over directions.", "The distance to the next band is the least at one k-point, among the states within 0.1 eV of the edge.", "Values are capped at 50 mₑ. A heavier mass is only rough, and the interpolation's noise can make it far too light.", "The remaining notes are on the crystal's structure and ground state.", "The gap in r²SCAN+rVV10 is typically 20 to 30% too narrow, by our tests."], "structure": {"cell": {"a": 5.239, "c": 5.781}, "sites": [["Ti", "1a", 0, 0, 0], ["P", "2d", "1/3", "2/3", 0.2616], ["O", "6i", 0.173, 0.827, 0.1934], ["F", "2d", "1/3", "2/3", 0.5293]], "relaxed_in": "r²SCAN+rVV10", "starting_structure": "a calculated one, made by putting other elements into a structure from the Materials Project or the Crystallography Open Database and relaxing it with the learned potential PET-OMat"}, "values": {"electron_mass_mₑ": 1.7, "electron_masses_by_direction_mₑ": {"in the ab plane": 1.2, "along c": 31}, "electron_density_of_states_mass_mₑ": 2.6, "effective_density_of_conduction_states_at_300_K_per_cm3": 1.1e+20, "conduction_bottom_at": "Γ", "distance_to_the_next_conduction_band_eV": 0.21, "hole_mass_mₑ": 2.1, "hole_masses_by_direction_mₑ": {"in the ab plane": 1.4, "along c": "over 50"}, "hole_density_of_states_mass_mₑ": 3.7, "effective_density_of_valence_states_at_300_K_per_cm3": 1.8e+20, "valence_top_at": "Γ", "distance_to_the_next_valence_band_eV": 0.41}, "ground_state": {"method": "r²SCAN+rVV10", "program": "dft", "energy_above_hull_meV_per_atom": 0, "magnetic_order": "none"}, "notes_on_the_results": {"notes": ["Holes, whose edge lies at Γ: 1.38 mₑ in the ab plane and 140 along c, with a harmonic mean of 2.05. Their density-of-states mass, with all bands and valleys, is 3.72 mₑ. At the edge's own wavevector, the next band lies 0.50 eV lower. Among the states within 0.1 eV of the edge, that vertical distance falls to about 0.41 eV."]}, "run_times": {"this_property": ["r²SCAN+rVV10 single point with band energies, 2 runs (11 atoms, 100 k-points): 12 s (bands at 55 k-points) and 13 s (bands at 76 k-points) on 4 vCPUs (Intel Xeon).", "r²SCAN+rVV10 single point with band energies, 3 runs (11 atoms, 100 k-points): from 8 s to 12 s (both of those: bands at 320 k-points) on 16 vCPUs (Intel Xeon), summing to 31 s.", "BoltzTraP2, band interpolation and Boltzmann transport (11 atoms, 5 bands, 315 irreducible k-points): 5 s on 4 vCPUs (AMD EPYC).", "Together these used 10 vCPU-minutes."]}}